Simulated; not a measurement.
{"formula": "KPO2NH", "space_group": "R-3", "property": "phonon spectrum", "method": {"name": "harmonic phonons by finite displacements in r²SCAN", "program": "The DFT code for the forces and phonopy 4.13 for the interpolation, with our own scripts for the force constants and sums", "known_error": "In our tests of r²SCAN on insulators without moments, the highest optical frequency at Γ, without any longitudinal shift, was typically 1.3% from the measured one (91 crystals) and the entropy at 298 K 1.2% (62), with nine in ten within about 6 and 4%, but one soft polar mode was 30% too low."}, "notes": ["The force constants are from frozen waves at 4 distinct wavevectors, on a superlattice that is at least 16 Å across.", "The LO–TO splitting is from Born charges and ε∞ found by perturbation theory with r²SCAN.", "The optical frequencies at Γ are without the shift of the longitudinal modes.", "The sums over the modes are given whether or not the crystal survives to each temperature, and leave out anharmonicity and thermal expansion.", "An instability between the calculated wavevectors could be missed, as could a weak one to a uniform strain.", "The Debye temperature is that of a Debye spectrum with the same mean frequency, and can lie far from the usual one, which rests on the sound waves.", "The dispersion's lines are in the reciprocal axes of the conventional cell, and run from Γ up to the wave that doubles the primitive cell. A point with * is interpolated, which is least sure for the lowest branches, and can make a real mode imaginary. At ζ = 0 the longitudinal modes have their shift for that direction. Only the lowest and the highest modes are listed, and … stands for the rest.", "Wavevectors q are in the reciprocal axes of the conventional cell. After ≡ comes the shortest equivalent one.", "The remaining notes are on the crystal's structure and ground state.", "The gap in r²SCAN is typically 20 to 30% too narrow, by our tests."], "structure": {"cell": {"a": 12.641, "c": 10.174}, "sites": [["K", "18f", 0.0376, 0.2636, 0.0902], ["P", "18f", 0.0229, 0.1472, 0.6976], ["O", "18f", 0.029, 0.1749, 0.8411], ["O", "18f", 0.0392, 0.2437, 0.6], ["N", "18f", 0.0211, 0.1332, 0.3379], ["H", "18f", 0.0284, 0.1696, 0.43]], "relaxed_in": "r²SCAN", "starting_structure": "a calculated one from the Materials Project"}, "values": {"has_imaginary_modes": false, "highest_frequency_cm-1": 3326, "optical_frequencies_at_gamma_cm-1": [73, 73, 88, 88, 96, 96, 98, 98, 102, 112, 115, 115, 123, 123, 124, 125, 133, 133, 137, 137, 139, 149, 155, 156, 156, 163, 163, 170, 170, 173, 173, 181, 182, 282, 282, 287, 287, 290, 291, 322, 322, 327, 327, 347, 350, 350, 350, 357, 357, 478, 480, 497, 497, 507, 507, 523, 529, 535, 535, 542, 542, 596, 600, 692, 699, 748, 748, 755, 755, 799, 799, 805, 834, 834, 841, 851, 899, 922, 922, 926, 926, 1051, 1051, 1057, 1057, 1106, 1111, 1205, 1205, 1210, 1210, 1218, 1238, 1297, 1345, 1359, 1359, 1373, 1373, 3264, 3264, 3267, 3273, 3273, 3298], "highest_longitudinal_frequency_at_gamma_cm-1": 3326, "frequencies_at_zone_boundary_cm-1": {"q = (1/2, 0, 1/2)": [52, 55, 57, 65, 85, 86, 88, 91, 93, 94, 96, 99, 104, 113, 114, 117, 123, 126, 127, 132, 137, 138, 140, 140, 146, 152, 155, 156, 159, 168, 169, 171, 177, 180, 194, 201, 281, 285, 287, 288, 289, 290, 321, 325, 325, 327, 347, 348, 349, 353, 354, 359, 479, 480, 500, 501, 502, 509, 524, 529, 536, 539, 542, 545, 598, 601, 694, 698, 743, 748, 756, 768, 799, 800, 805, 832, 834, 841, 851, 898, 922, 924, 931, 936, 1052, 1054, 1060, 1063, 1108, 1109, 1201, 1206, 1207, 1211, 1246, 1253, 1297, 1345, 1356, 1362, 1373, 1375, 3264, 3265, 3268, 3272, 3274, 3311], "q = (0, 1/2, 1) ≡ (1/2, 1/2, 0)": [54, 60, 68, 76, 78, 83, 83, 92, 93, 97, 101, 104, 106, 116, 116, 120, 120, 124, 130, 131, 137, 139, 141, 145, 150, 151, 154, 157, 161, 164, 172, 173, 176, 178, 185, 194, 282, 287, 287, 287, 289, 290, 321, 323, 325, 326, 345, 348, 350, 353, 353, 356, 479, 480, 498, 502, 503, 506, 525, 529, 537, 541, 542, 549, 597, 603, 696, 700, 738, 746, 762, 772, 799, 799, 806, 832, 834, 841, 851, 899, 924, 925, 926, 952, 1052, 1055, 1068, 1070, 1107, 1108, 1197, 1202, 1204, 1212, 1228, 1260, 1297, 1345, 1357, 1358, 1372, 1374, 3264, 3265, 3268, 3273, 3274, 3302], "q = (0, 0, 3/2) ≡ (0, 1, 1/2)": [66, 77, 77, 79, 79, 80, 88, 92, 92, 101, 101, 104, 104, 104, 116, 117, 117, 128, 133, 133, 134, 137, 137, 142, 147, 147, 153, 153, 159, 171, 175, 175, 179, 179, 187, 205, 287, 287, 287, 287, 289, 289, 323, 323, 324, 324, 344, 346, 347, 347, 353, 353, 479, 480, 497, 497, 509, 509, 524, 530, 540, 540, 544, 544, 594, 604, 699, 699, 739, 739, 771, 771, 799, 799, 807, 832, 832, 841, 851, 899, 931, 931, 934, 934, 1055, 1055, 1067, 1067, 1104, 1108, 1200, 1200, 1208, 1208, 1243, 1250, 1296, 1345, 1358, 1358, 1372, 1372, 3264, 3264, 3268, 3275, 3275, 3300]}, "dispersion_cm-1": {"(ζ, 0, 0)": {"ζ = 0": [0, 0, 0, 73, 73, 88, 88, 96, 96, 98, 102, 103, 112, 115, 115, 123, 124, 125, 129, 133, "…", 1373, 1373, 3264, 3267, 3267, 3273, 3273, 3298], "ζ = 3/4*": [52, 61, 74, 76, 80, 83, 88, 89, 90, 96, 96, 100, 111, 112, 117, "…", 3265, 3268, 3273, 3273, 3302], "ζ = 3/2": [54, 60, 68, 76, 78, 83, 83, 92, 93, 97, 101, 104, 106, 116, 116, "…", 3265, 3268, 3273, 3274, 3302]}, "(ζ, ζ, 0)": {"ζ = 0": [0, 0, 0, 73, 73, 88, 88, 96, 96, 98, 102, 103, 112, 115, 115, 123, 124, 125, 129, 133, "…", 1373, 1373, 3264, 3267, 3267, 3273, 3273, 3298], "ζ = 1/3*": [43, 46, 73, 74, 81, 85, 86, 88, 94, 94, 97, 106, 110, 111, 115, "…", 3265, 3268, 3273, 3273, 3301], "ζ = 1/2": [54, 60, 68, 76, 78, 83, 83, 92, 93, 97, 101, 104, 106, 116, 116, "…", 3265, 3268, 3273, 3274, 3302]}, "(0, 0, ζ)": {"ζ = 0": [0, 0, 0, 73, 73, 88, 88, 96, 98, 98, 102, 104, 112, 115, 115, 123, 123, 124, 125, 133, 133, 137, 137, 140, "…", 1373, 1373, 3264, 3264, 3267, 3273, 3273, 3326], "ζ = 3/4*": [64, 64, 66, 77, 80, 80, 83, 83, 90, 95, 95, 108, 108, 110, 112, 120, 120, 126, 135, 135, 136, 140, 140, "…", 1374, 1374, 3264, 3264, 3268, 3273, 3273, 3310], "ζ = 3/2": [66, 77, 77, 79, 79, 80, 88, 93, 93, 101, 101, 104, 104, 104, 116, 117, 117, 128, 133, 133, 134, 137, 137, "…", 1372, 1372, 3264, 3264, 3268, 3275, 3275, 3300]}}, "density_of_states": {"bin_width_cm-1": 200, "percent_of_modes": [33, 15, 12, 8, 9, 6, 11, 0, 0, 0, 0, 0, 0, 0, 0, 0, 6]}, "mean_frequency_cm-1": 679, "mean_frequency_by_element_cm-1": {"K": 125, "P": 609, "O": 479, "N": 672, "H": 1711}, "debye_temperature_of_the_mean_frequency_K": 1303, "widest_gap_cm-1": 1889, "branch_groups": [{"branches": 36, "range_cm-1": [0, 205], "kinetic_energy_percent": {"K": 50, "O": 31, "P": 12}}, {"branches": 6, "range_cm-1": [281, 291], "kinetic_energy_percent": {"O": 79, "P": 13}}, {"branches": 4, "range_cm-1": [321, 328], "kinetic_energy_percent": {"O": 46, "N": 45}}, {"branches": 6, "range_cm-1": [344, 359], "kinetic_energy_percent": {"O": 73, "P": 20}}, {"branches": 2, "range_cm-1": [478, 481], "kinetic_energy_percent": {"P": 55, "O": 40}}, {"branches": 4, "range_cm-1": [497, 509], "kinetic_energy_percent": {"O": 57, "P": 30, "N": 12}}, {"branches": 6, "range_cm-1": [523, 552], "kinetic_energy_percent": {"N": 49, "O": 29, "P": 19}}, {"branches": 2, "range_cm-1": [594, 604], "kinetic_energy_percent": {"P": 40, "O": 35, "N": 24}}, {"branches": 2, "range_cm-1": [692, 701], "kinetic_energy_percent": {"N": 58, "H": 25}}, {"branches": 2, "range_cm-1": [738, 748], "kinetic_energy_percent": {"H": 75, "N": 14}}, {"branches": 2, "range_cm-1": [755, 772], "kinetic_energy_percent": {"H": 47, "N": 29, "P": 20}}, {"branches": 3, "range_cm-1": [798, 807], "kinetic_energy_percent": {"H": 35, "N": 34, "P": 22}}, {"branches": 2, "range_cm-1": [832, 834], "kinetic_energy_percent": {"H": 49, "N": 21, "P": 20}}, {"branches": 1, "range_cm-1": [841, 841], "kinetic_energy_percent": {"N": 70, "P": 14, "H": 13}}, {"branches": 1, "range_cm-1": [851, 851], "kinetic_energy_percent": {"N": 72, "H": 13, "P": 13}}, {"branches": 1, "range_cm-1": [898, 900], "kinetic_energy_percent": {"H": 74, "N": 14, "O": 11}}, {"branches": 4, "range_cm-1": [921, 954], "kinetic_energy_percent": {"N": 66, "P": 19, "H": 12}}, {"branches": 4, "range_cm-1": [1051, 1078], "kinetic_energy_percent": {"O": 72, "P": 25}}, {"branches": 2, "range_cm-1": [1104, 1113], "kinetic_energy_percent": {"O": 67, "P": 30}}, {"branches": 4, "range_cm-1": [1197, 1212], "kinetic_energy_percent": {"O": 53, "P": 37}}, {"branches": 2, "range_cm-1": [1218, 1284], "kinetic_energy_percent": {"O": 51, "P": 46}}, {"branches": 1, "range_cm-1": [1296, 1297], "kinetic_energy_percent": {"H": 88, "N": 12}}, {"branches": 1, "range_cm-1": [1345, 1345], "kinetic_energy_percent": {"H": 90}}, {"branches": 4, "range_cm-1": [1356, 1375], "kinetic_energy_percent": {"H": 77, "N": 11}}, {"branches": 5, "range_cm-1": [3264, 3275], "kinetic_energy_percent": {"H": 93}}, {"branches": 1, "range_cm-1": [3298, 3326], "kinetic_energy_percent": {"H": 93}}], "zero_point_energy_meV_per_atom": 126.3, "vibrational_free_energy_meV_per_atom": {"50 K": 126, "100 K": 124, "200 K": 115, "298 K": 101, "600 K": 27, "1000 K": -118}, "vibrational_entropy_J_per_K_mol_atoms": {"50 K": 1.6, "100 K": 5.2, "200 K": 11.8, "298 K": 17.0, "600 K": 29.2, "1000 K": 40.0}, "isochoric_heat_capacity_J_per_K_mol_atoms": {"50 K": 3.4, "100 K": 7.2, "200 K": 11.7, "298 K": 14.8, "600 K": 19.8, "1000 K": 22.2}, "isochoric_specific_heat_at_298_K_J_per_g_K": 0.756, "mean_on_site_force_constant_N_per_m": {"K": 40, "P": 973, "O": 350, "N": 581, "H": 243}, "rms_displacement_along_one_axis_at_298_K_Å": {"K": 0.13, "P": 0.096, "O": 0.126, "N": 0.102, "H": 0.152}, "rms_displacement_along_one_axis_at_0_K_Å": {"K": 0.062, "P": 0.045, "O": 0.066, "N": 0.057, "H": 0.124}, "rms_displacement_by_axis_at_298_K_Å": {"K": {"c": 0.126, "perpendicular to c": 0.132}, "P": {"c": 0.1, "perpendicular to c": 0.094}, "O": {"c": 0.123, "perpendicular to c": 0.128}, "N": {"c": 0.11, "perpendicular to c": 0.098}, "H": {"c": 0.142, "perpendicular to c": 0.156}}}, "ground_state": {"method": "r²SCAN", "program": "dft", "energy_above_hull_meV_per_atom": 0, "magnetic_order": "none"}, "notes_on_the_results": {"notes": ["The zone's boundary is listed only where a wave doubles the cell. The softest mode there has 43% of its kinetic energy on O, 26% on P and 23% on K, and moves the atoms mostly perpendicular to c. O moves furthest."]}, "run_times": {"this_property": ["r²SCAN single point (36 atoms, 32 k-points): 21 s on 4 vCPUs (AMD EPYC).", "r²SCAN single point, 162 runs: from 10 s (36 atoms, 32 k-points) to 36 s (72 atoms, 16 k-points) on 16 vCPUs, summing to 53 min.", "r²SCAN DFPT permittivity and Born charges with their ground state (36 atoms, 3×3×3 k-mesh, further k-points of its own for the field's response): 20 s on 16 vCPUs (AMD EPYC).", "phonopy, phonon spectrum and thermal properties from given force constants (36 atoms): 8 s on 4 vCPUs (AMD EPYC).", "phonopy, phonon density of states from given force constants (36 atoms): 3 s on 4 vCPUs (AMD EPYC).", "phonopy, phonon dispersion from given force constants (36 atoms): 2 s on 4 vCPUs (AMD EPYC).", "Together these used 14 vCPU-hours."]}}